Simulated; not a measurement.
{"material": "amorphous SiO₂/largely crystalline HfO₂ with an oxide layer of 50% Mg and 50% Tm, at 3.6×10¹⁴ cations/cm²", "family": "thinner and thicker dipole layers between amorphous silica and largely crystalline hafnia", "design": {"dopant": "Mg", "codopant": "Tm", "share": 50, "cations": 4}, "added_cations_1e14_per_cm2": {"Mg": 1.81, "Tm": 1.81}, "method": "Learned potentials made this structure. NEP89 quenched the two films, and PET-MAD relaxed them, and then, with every mass set to 25 u, melted the middle of the stack at 5000 K, held it at 3200 K for 4.5 ps, cooled it to 1400 K in 9 ps and then to 100 K, and relaxed it. r²SCAN in our DFT code at 500 eV (PAW, Γ point, dipole correction) then relaxed it for up to 12 steps, towards 0.12 eV/Å. Atoms tagged 0 stayed where the potentials put them, and those tagged 2 moved as one body. The undoped stacks' and crystalline oxides' values were calculated beforehand in our DFT code, with the same PAW files. A threshold shift is the vacuum step of a blank, which is the same stack with a layer of HfO₂, less this stack's. The learned potential is poor for open 4f shells, so it melted Lu in place of Tm, and only the DFT relaxation tells the two apart. There Tm is trivalent, with its 4f electrons held in the core, so their levels are left out of the gap. The blank's layer has as many cations as this one. What HSE06 adds to the blank is taken from a blank with eight. No cell was tested for whether bonds still join the silica to the hafnia.", "check_against_measurements": "At this dose the method failed its check. With La, Al and Y, mean shifts from the blank were 0.165 V off, where predicting no shift gives 0.166, though the three came out in the measured order. From the stack with no layer, which wasn't the check's zero, they were 0.05 V off. The measured values were interpolated or scaled from other doses, and the other elements and quantities are unchecked at this one. Measured with Mg alone, in other stacks: −0.2 V (Ritzenthaler et al., ICICDT 2015) and −0.5 V (Sato et al., VLSI Symposium 2008), both at unknown doses. No measured shift was compared for Tm.", "limits": "There is no silicon channel, gate metal or fixed charge, and the layer was put at the interface by hand. The potentials have no explicit long-range electrostatics. PET-MAD's energies favour large dipoles more than r²SCAN's do, so it probably exaggerates differences between layers. The slab's free faces can set its gap. The melt's height is fixed by an assumed volume for each oxide, which the added thickness mostly repeats.", "note": "This is one small glass. Its step scatters from glass to glass by 0.6 to 1.2 V, depending on the layer, so only the mean of many is a prediction. A state's shares are as our DFT code divides it among the atoms, and another division would give other shares.", "caution": "Some of these results are doubtful; see the notes after them.", "zero_of_the_shifts": "The blank only adds HfO₂ to HfO₂, which should shift nothing, yet its vacuum step lies 0.21 ± 0.05 V from that of the stack with no layer, for an unknown cause. So the zero of these shifts is unsure by about that much, and those from the blank were mostly more negative than the measured ones.", "threshold_shift_of_all_cells_V": {"mean": -0.26, "standard_error": 0.084, "cells": 127, "mean_from_the_stack_with_no_layer": -0.047}, "r2SCAN": {"vacuum_step_hafnia_less_silica_eV": -1.406, "slab_gap_eV": 3.871, "highest_filled_state_shares": {"Si": 0.03, "O": 0.95, "Hf": 0.0, "Mg": 0.01, "Tm": 0.01}, "lowest_empty_state_shares": {"Si": 0.0, "O": 0.38, "Hf": 0.62, "Mg": 0.0, "Tm": 0.0}, "threshold_shift_V": 0.254, "largest_force_left_eV_per_angstrom": 0.956, "dopants": {"Mg": {"effective_coordination_number": 4.65, "oxygen_bond_angstrom": 2.007, "share_of_its_oxygens_on_Si": 1.0, "share_of_its_oxygens_on_Hf": 0.5}, "Tm": {"effective_coordination_number": 4.48, "oxygen_bond_angstrom": 2.187, "share_of_its_oxygens_on_Si": 0.7, "share_of_its_oxygens_on_Hf": 0.5}}, "Si_O_Si_bridges": 38, "oxygens_on_one_Si": 20, "O_O_bonds": 0}, "structure_from_the_learned_potentials": {"cell_angstrom": [10.5, 10.5, 28.0], "elements": "Si O O O O Si O Si O O O O O O O O Si O O O O Si Si O Si Si Si Si O O O O O O O O O Si O O O Si Si O O O Si O Si Si Si Si O O Si O O O O O O O Si Si O O Si Si O Si O O Hf O O O Hf O O Hf O Hf Hf Hf O O O Hf Hf Hf O O O O O O O O O O O Hf O Hf Hf O O O Hf Hf O Hf O Hf O O O O O Hf Hf O O O O O Hf O O O O Hf Hf O Hf O O O O O O O Hf Hf O O Mg Tm Tm O O Mg O", "tags": "111110011001101000000000011101110111111111001001100110110110101100000001212111111121211212121212122122221121111111212222212221112212211122221222111111111", "positions_angstrom": [[2.475, 9.758, 11.048], [6.073, 10.099, 19.033], [1.152, 7.003, 15.06], [6.686, 7.283, 13.453], [3.815, 10.39, 10.409], [8.188, 0.898, 6.959], [1.486, 5.811, 5.31], [5.583, 0.425, 15.121], [2.166, 8.192, 10.704], [5.612, 6.841, 7.306], [10.018, 4.666, 8.569], [9.115, 2.652, 13.902], [3.706, 4.286, 13.506], [2.063, 1.444, 7.93], [8.086, 1.16, 10.639], [3.98, 1.221, 5.981], [5.26, 0.381, 6.552], [0.76, 6.857, 7.625], [5.217, 0.581, 8.152], [10.128, 4.132, 6.063], [8.543, 2.496, 7.286], [6.962, 6.324, 8.105], [1.515, 7.2, 6.219], [6.756, 0.891, 6.147], [4.861, 9.972, 9.261], [1.114, 6.952, 10.754], [9.232, 2.294, 10.333], [0.101, 8.289, 15.271], [9.312, 0.175, 5.985], [6.119, 5.946, 18.011], [8.844, 5.622, 13.864], [1.004, 6.587, 12.322], [3.102, 7.544, 6.433], [10.274, 7.385, 9.953], [3.025, 0.984, 17.291], [2.599, 9.709, 12.651], [6.226, 9.758, 10.074], [10.494, 2.356, 13.138], [1.317, 0.112, 10.311], [10.221, 1.718, 9.157], [6.452, 5.421, 9.378], [7.076, 10.082, 17.72], [1.259, 4.335, 6.023], [4.125, 8.691, 8.568], [1.638, 5.692, 9.878], [7.865, 5.227, 7.24], [2.407, 1.551, 6.3], [8.572, 9.086, 10.591], [8.204, 7.066, 14.086], [0.943, 5.465, 8.446], [9.067, 4.085, 7.318], [7.737, 10.274, 9.883], [9.695, 8.217, 16.594], [0.387, 9.993, 7.849], [8.684, 7.607, 9.973], [1.453, 7.642, 17.855], [1.448, 0.438, 5.604], [9.455, 8.17, 14.067], [5.774, 1.773, 14.329], [7.754, 7.709, 8.538], [10.196, 2.575, 11.553], [8.077, 10.421, 8.304], [7.385, 4.936, 10.629], [2.444, 3.685, 14.273], [0.643, 8.482, 5.666], [5.111, 9.277, 6.228], [0.287, 9.986, 6.226], [4.492, 8.036, 7.111], [2.027, 2.975, 5.566], [0.948, 0.635, 8.85], [1.867, 4.512, 7.526], [0.77, 1.054, 13.482], [8.489, 9.743, 21.152], [1.059, 3.678, 13.362], [4.608, 9.736, 22.638], [3.781, 4.511, 16.975], [9.683, 0.996, 18.459], [8.239, 0.579, 17.162], [8.198, 6.343, 10.893], [2.459, 6.152, 16.844], [6.329, 4.633, 14.954], [4.963, 7.99, 18.603], [0.654, 0.982, 22.249], [2.289, 2.966, 17.095], [7.374, 0.994, 20.868], [9.161, 6.25, 18.91], [7.55, 7.098, 15.64], [5.906, 0.989, 22.262], [5.146, 5.684, 13.168], [3.246, 6.227, 21.158], [4.102, 6.731, 12.012], [1.799, 9.729, 22.676], [3.686, 6.315, 18.984], [4.608, 6.231, 22.639], [3.563, 9.56, 18.987], [1.801, 6.227, 22.676], [5.868, 2.781, 18.378], [7.054, 6.243, 22.69], [1.804, 2.728, 22.675], [1.337, 4.86, 17.957], [4.658, 4.487, 20.674], [0.656, 7.98, 22.253], [4.654, 0.984, 20.677], [0.656, 4.48, 22.252], [4.724, 1.149, 18.525], [6.665, 9.777, 14.707], [4.611, 2.739, 22.631], [1.252, 9.484, 15.455], [7.302, 5.349, 16.482], [10.046, 8.071, 18.509], [2.667, 2.301, 15.104], [2.296, 9.544, 17.326], [0.456, 2.408, 17.695], [9.958, 4.339, 18.476], [9.901, 0.994, 20.665], [3.35, 2.827, 18.997], [9.906, 7.988, 20.669], [4.659, 7.979, 20.68], [9.859, 9.743, 22.623], [5.905, 4.489, 22.264], [8.492, 6.243, 21.157], [0.646, 10.023, 18.356], [7.376, 7.991, 20.872], [7.054, 2.741, 22.684], [7.051, 9.741, 22.681], [8.594, 9.558, 18.98], [4.857, 4.452, 18.628], [3.86, 7.972, 16.898], [2.128, 0.98, 20.861], [9.86, 6.238, 22.63], [8.939, 4.42, 16.812], [8.49, 2.744, 21.153], [3.244, 9.73, 21.159], [5.779, 0.52, 16.799], [5.679, 8.193, 15.284], [1.838, 4.623, 15.492], [9.903, 4.491, 20.668], [2.132, 7.978, 20.868], [7.376, 4.496, 20.873], [2.128, 4.479, 20.862], [8.815, 2.741, 19.105], [9.862, 2.739, 22.625], [5.907, 7.987, 22.266], [3.244, 2.731, 21.154], [4.233, 6.887, 14.628], [6.479, 8.587, 17.229], [2.341, 0.372, 14.273], [2.699, 7.64, 13.215], [7.176, 3.166, 13.701], [4.206, 9.998, 14.997], [8.28, 3.644, 10.175], [0.267, 5.495, 13.836], [6.562, 4.524, 11.987]]}, "structure_after_r2SCAN": {"cell_angstrom": [10.5, 10.5, 28.0], "elements": "Si O O O O Si O Si O O O O O O O O Si O O O O Si Si O Si Si Si Si O O O O O O O O O Si O O O Si Si O O O Si O Si Si Si Si O O Si O O O O O O O Si Si O O Si Si O Si O O Hf O O O Hf O O Hf O Hf Hf Hf O O O Hf Hf Hf O O O O O O O O O O O Hf O Hf Hf O O O Hf Hf O Hf O Hf O O O O O Hf Hf O O O O O Hf O O O O Hf Hf O Hf O O O O O O O Hf Hf O O Mg Tm Tm O O Mg O", "tags": "111110011001101000000000011101110111111111001001100110110110101100000001212111111121211212121212122122221121111111212222212221112212211122221222111111111", "positions_angstrom": [[2.543, 9.796, 11.023], [6.706, 10.634, 18.799], [1.498, 7.282, 15.022], [6.997, 7.096, 13.591], [3.825, 10.504, 10.357], [8.188, 0.898, 6.959], [1.486, 5.811, 5.31], [5.448, 0.449, 14.959], [2.364, 8.184, 10.718], [5.612, 6.841, 7.306], [10.018, 4.666, 8.569], [9.407, 2.5, 14.293], [3.898, 4.175, 13.3], [2.063, 1.444, 7.93], [8.047, 1.114, 10.663], [3.98, 1.221, 5.981], [5.26, 0.381, 6.552], [0.76, 6.857, 7.625], [5.217, 0.581, 8.152], [10.128, 4.132, 6.063], [8.543, 2.496, 7.286], [6.962, 6.324, 8.105], [1.515, 7.2, 6.219], [6.756, 0.891, 6.147], [4.861, 9.972, 9.261], [1.244, 6.988, 10.764], [9.12, 2.309, 10.345], [0.343, 8.484, 15.3], [9.312, 0.175, 5.985], [6.508, 6.212, 17.8], [9.226, 5.507, 13.719], [1.282, 6.624, 12.333], [3.102, 7.544, 6.433], [10.376, 7.479, 10.034], [3.601, 1.467, 17.371], [2.758, 9.768, 12.616], [6.214, 9.723, 10.077], [10.534, 2.466, 13.132], [1.319, 0.009, 10.267], [10.279, 1.749, 9.336], [6.41, 5.449, 9.366], [7.331, 10.475, 17.306], [1.259, 4.335, 6.023], [4.125, 8.691, 8.568], [1.666, 5.706, 9.863], [7.865, 5.227, 7.24], [2.407, 1.551, 6.3], [8.56, 9.045, 10.586], [8.535, 6.862, 14.174], [0.943, 5.465, 8.446], [9.067, 4.085, 7.318], [7.724, 10.23, 9.878], [10.034, 8.357, 16.678], [0.387, 9.993, 7.849], [8.757, 7.581, 9.94], [2.069, 8.056, 17.635], [1.448, 0.438, 5.604], [9.636, 8.127, 14.178], [5.918, 1.601, 13.964], [7.754, 7.709, 8.538], [9.594, 2.859, 11.804], [8.077, 10.421, 8.304], [7.425, 4.889, 10.502], [2.58, 3.751, 14.09], [0.643, 8.482, 5.666], [5.111, 9.277, 6.228], [0.287, 9.986, 6.226], [4.492, 8.036, 7.111], [2.027, 2.975, 5.566], [0.948, 0.635, 8.85], [1.867, 4.512, 7.526], [0.904, 1.18, 12.945], [9.19, 10.122, 21.145], [1.149, 3.754, 13.232], [5.309, 10.115, 22.631], [4.135, 4.879, 16.862], [10.167, 1.269, 18.422], [8.702, 0.759, 17.054], [8.331, 6.233, 10.765], [2.866, 6.515, 16.516], [6.696, 4.397, 14.762], [5.48, 8.367, 18.561], [1.356, 1.361, 22.242], [2.703, 3.291, 17.001], [8.075, 1.373, 20.862], [9.807, 6.609, 18.968], [7.938, 6.73, 15.763], [6.607, 1.368, 22.256], [5.39, 5.516, 13.173], [3.947, 6.606, 21.151], [4.523, 6.745, 12.03], [2.5, 10.108, 22.67], [4.268, 6.742, 19.028], [5.31, 6.61, 22.633], [4.162, 9.897, 18.811], [2.502, 6.606, 22.67], [6.345, 3.367, 17.788], [7.755, 6.622, 22.684], [2.505, 3.107, 22.669], [1.795, 5.254, 17.732], [5.36, 4.866, 20.668], [1.358, 8.359, 22.247], [5.356, 1.363, 20.67], [1.357, 4.858, 22.246], [5.314, 1.658, 18.432], [6.238, 9.548, 14.592], [5.313, 3.118, 22.625], [1.345, 9.776, 15.361], [7.502, 4.898, 16.529], [10.711, 8.464, 18.511], [2.66, 2.438, 15.046], [2.895, 9.953, 17.056], [0.998, 2.776, 17.783], [10.473, 4.706, 18.455], [10.602, 1.373, 20.658], [3.965, 3.235, 19.033], [10.607, 8.367, 20.663], [5.36, 8.358, 20.673], [10.56, 10.122, 22.616], [6.606, 4.868, 22.258], [9.193, 6.622, 21.151], [1.228, 10.452, 18.095], [8.078, 8.37, 20.865], [7.756, 3.119, 22.678], [7.752, 10.12, 22.675], [9.495, 9.968, 19.143], [5.155, 4.913, 18.582], [4.475, 8.235, 16.751], [2.829, 1.358, 20.854], [10.561, 6.616, 22.624], [9.338, 4.524, 16.848], [9.191, 3.123, 21.147], [3.946, 10.109, 21.152], [6.065, 0.779, 16.51], [6.132, 7.815, 15.422], [2.173, 4.904, 15.194], [10.604, 4.87, 20.662], [2.833, 8.357, 20.861], [8.077, 4.875, 20.867], [2.829, 4.858, 20.856], [9.355, 3.064, 19.101], [10.563, 3.118, 22.618], [6.608, 8.366, 22.26], [3.945, 3.11, 21.148], [4.461, 6.77, 14.699], [7.021, 8.858, 17.11], [2.254, 0.551, 14.099], [3.028, 7.692, 13.102], [7.516, 2.924, 13.452], [3.864, 10.538, 15.188], [8.16, 3.565, 9.867], [0.628, 5.618, 13.899], [6.723, 4.447, 11.91]]}, "notes_on_the_results": {"known_limit": "Where our DFT code holds a lanthanide's 4f shell in the core, it uses pslibrary's PAW files with an added f projector. That projector was set by agreement with VASP, so a repeat in VASP isn't wholly independent. "}, "run_times": ["melt and quench of 2 cells with the learned potential PET-MAD, 64 runs (153 atoms): 1,889 to 3,567 s each on 4 vCPUs (AMD EPYC, Intel Xeon).", "r²SCAN relaxation in our DFT code, 128 runs (153 atoms): 100 to 646 s each on 16 vCPUs (AMD EPYC, Intel Xeon).", "HSE06 single point in our DFT code, 4 runs (153 atoms): 414 to 759 s each on 16 vCPUs (AMD EPYC)."]}